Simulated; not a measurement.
{"formula": "CsBiCuCl5", "space_group": "C2/c", "property": "relaxed structure and formation energy", "method": {"name": "r²SCAN+rVV10", "program": "dft"}, "notes": ["A learned potential took the relaxation's first steps, and DFT finished it. No distortion of lower symmetry was looked for, except any that an order of spins or orbitals brings, so the crystal may be unstable against one.", "The values with spin–orbit coupling rest on a further run, with no atom moved. All the others leave it out. In our tests on four compounds of Pb, formation energies lay 0.12 eV per atom below measured enthalpies on average without the coupling, and 0.03 below with it.", "The hull is built from a list of measured and predicted phases of these elements, in the same method. Most of those were relaxed by a learned potential and then loosely by DFT, which in a few left the potential's cell as it was.", "In our tests the cohesive energies of 22 transition metals missed by 0.4 eV per atom on average, and a compound carries its elements' errors in proportion.", "Without spin–orbit coupling, which lowers free atoms of Tl, Pb, Bi and Po, the cohesive energy is too high.", "A label such as Cl1 counts that element's sites, in the structure's order.", "The formation energy is relative to bcc Cs, rhombohedral Bi, fcc Cu and Cl₂ molecules.", "Our list of phases has no other structure of this formula, so none was compared.", "r²SCAN binds monovalent Cu in halides too weakly against divalent Cu and the metal, by 0.3 to 0.5 eV for each Cu atom in our tests against measurement. So it makes the real CuCl, CuBr and CuI unstable, and halides with less Cu too stable.", "r²SCAN+rVV10 puts Cu's and Ag's filled d levels too high, so such a compound's gap is typically 1 to 2 eV too narrow, and can close.", "With spin–orbit coupling a gap in r²SCAN+rVV10 is usually too narrow, so it needn't be nearer the real one than the gap without."], "structure": {"cell": {"a": 8.85, "b": 11.984, "c": 9.984, "beta": 111.33}, "sites": [["Cs", "4e", 0, 0.36, 0.25], ["Bi", "4a", 0, 0, 0], ["Cu", "4e", 0, 0.6943, 0.25], ["Cl", "4e", 0, 0.0818, 0.25], ["Cl", "8f", 0.1052, 0.2082, 0.6069], ["Cl", "8f", 0.1933, 0.4126, 0.9293]], "relaxed_in": "r²SCAN+rVV10", "before_relaxation": {"source": "a calculated one from the Alexandria database", "space_group": "C2/c", "cell": {"a": 9.137, "b": 12.323, "c": 10.301, "beta": 113.13}, "sites": [["Cs", "4e", 0, 0.3482, 0.25], ["Bi", "4a", 0, 0, 0], ["Cu", "4e", 0, 0.6928, 0.25], ["Cl", "4e", 0, 0.0729, 0.25], ["Cl", "8f", 0.0935, 0.2062, 0.6065], ["Cl", "8f", 0.1923, 0.4214, 0.9134]]}}, "values": {"formation_energy_eV_per_atom": -1.355, "energy_above_hull_meV_per_atom": 61, "cohesive_energy_eV_per_atom": 3.11, "band_gap_eV": 1.34, "gap_is_direct": false, "least_direct_gap_eV": 1.41, "density_g_per_cm3": 3.92, "volume_Å3_per_atom": 30.83, "magnetic_order": "none", "formation_energy_with_spin_orbit_eV_per_atom": -1.307, "band_gap_with_spin_orbit_eV": 0.74, "least_direct_gap_with_spin_orbit_eV": 0.77, "dimensions_of_bonding": 3, "is_polar": false, "nearest_neighbours_Å": {"Cu–Cl": 2.29, "Bi–Cl": 2.68, "Cs–Cl": 3.33}, "neighbours": {"Cs": "9 Cl (5 at 3.33 to 3.37 and 4 at 3.80 to 4.19 Å) and 1 Cu at 4.01 Å [2 more Cl at 4.98 Å]", "Bi": "6 Cl (2 at 2.68, 2 at 2.74 and 2 at 2.75 Å) [BiCl₆ octahedron, angles 85 to 95°]", "Cu": "4 Cl (2 at 2.29 and 2 at 2.35 Å) [CuCl₄ tetrahedron, angles 99 to 119°]", "Cl1": "2 Bi at 2.68 Å (137° apart) and 1 Cs at 3.33 Å", "Cl2": "1 Cu at 2.29 Å, 1 Bi at 2.74 Å (Cu–Cl–Bi 123°) and 2 Cs at 3.36 and 3.80 Å", "Cl3": "1 Cu at 2.35 Å, 1 Bi at 2.75 Å (Cu–Cl–Bi 141°) and 2 Cs at 3.37 and 4.19 Å"}, "lowest_mixture_of_other_formulas": [{"formula": "Cs3Bi2Cl9", "space_group": "Pnma", "share_of_atoms": 0.438, "formation_energy_eV_per_atom": -1.798, "structure_is_from": "the Materials Project"}, {"formula": "CsBi2Cl7", "space_group": "Pnma", "share_of_atoms": 0.312, "formation_energy_eV_per_atom": -1.507, "structure_is_by_analogy": true}, {"formula": "Cu3Cl4", "space_group": "I-42m", "share_of_atoms": 0.219, "formation_energy_eV_per_atom": -0.725, "structure_is_from": "OQMD"}, {"formula": "Cu", "share_of_atoms": 0.031}], "energy_above_that_mixture_meV_per_atom": 61}, "notes_on_the_results": {"notes": ["Through its 6 Cl, Bi shares corners with 2 Bi (Bi–Cl–Bi 137°) and 4 Cu. Through its 4 Cl, Cu shares corners with 4 Bi. That count leaves out Cs.", "No moments survive from a start with parallel spins.", "The band gap is indirect, from a point near k = (0.57, 0.03, 0.13) to Γ. The least direct gap lies at Γ. Here k is in the reciprocal axes of the conventional cell."], "on_the_method": {"known_error": "On compounds with a large volume per atom in our tests, it missed measured formation enthalpies by 0.06 eV per atom and volumes by 1.7% on average. Its competing phases and elements may have used any of our builds. Put on one zero, their energies agreed within 0.13 meV per atom in nine of ten, but about one magnetic run in fifty ended in another state."}}, "run_times": {"relaxation_and_ground_state": ["The learned potential PET-MAD, first guess at the structure, which DFT may not use (16 atoms): 10 s on 4 vCPUs (AMD EPYC).", "r²SCAN+rVV10 single point, 2 runs (16 atoms): 9 s (96 k-points) and 16 s (3×3×3 k-mesh, spin-polarised) on 16 vCPUs.", "r²SCAN+rVV10 single point (16 atoms, 16 k-points): 13 s on 4 vCPUs (Intel Xeon).", "r²SCAN+rVV10 relaxation (16 atoms, 3×3×3 k-mesh, 5 steps): 12 s on 16 vCPUs (Intel Xeon).", "r²SCAN+rVV10 single point with band energies, 3 runs (16 atoms, 3×3×3 k-mesh): from 7 s (bands at 31 k-points) to 20 s (bands at 56 k-points) on 16 vCPUs, summing to 36 s.", "r²SCAN+rVV10+SOC single point with band energies, 2 runs (16 atoms, 16 k-points): 19 s (bands at 11 k-points) and 34 s (with a search for the band edges over many further k-points) on 16 vCPUs (Intel Xeon).", "Together these used 35 vCPU-minutes."]}}